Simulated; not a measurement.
{"step": "CH3CH2CH2* → CH3CH2CH* + H*", "face": "C54-TiSi₂(111)", "about": "Part of a network of reactions for the thermal atomic layer deposition of TiSi2 on itself. The slab was cut from the crystal at rev-vdW-DF2's lattice (a = 4.805, b = 8.267, c = 8.541 Å), and is 6.9 Å thick, with its lowest 42% of atoms held and Si outermost. In rev-vdW-DF2 it had the lowest surface energy of 26 endings of 9 low-index faces that aren't polar, each in its smallest cell, at chemical potentials midway between those of the film's equilibria with its two neighbouring solids. In rev-vdW-DF2's tests of this slab with Cl, CO and an adatom, a finer k-mesh than the energies' moved an energy of adsorption by up to 0.01 eV (1.1%), a wider cell (where the site was the same) by 0.006 eV (0.5%), and more held layers by 0.04 eV (3.5%), where the percentages are of those energies' mean size. The film is taken to be this form of the crystal, though it may grow in another, or be amorphous.", "method": "Plane-wave PAW DFT in our DFT code. rev-vdW-DF2 made the structures and vibrations, from starts that learned potentials proposed, and r²SCAN+rVV10, optB88-vdW and RPBE are single points on those structures. optB88-vdW is close kin to rev-vdW-DF2, so their agreement shows little, and RPBE has no dispersion, so it binds large fragments too weakly. A star marks what is adsorbed. Each fragment is alone in its cell on a clean face, where a film that grows is crowded and rough. Energies are electronic, with no zero-point energy unless they say so. The slab is Ti24Si48, with its lowest 30 atoms held, in a cell of 1.36 nm² by 25 Å, with a dipole correction. Its k-mesh is 2×2 shifted for structures and 3×3 for energies, which are extrapolated from a Gaussian smearing of 0.2 eV. Each energy had a search for lower electronic states. rev-vdW-DF2's also tested for a magnet, and the other methods have spin only where it found one. Wavenumbers are with the slab held still, so by the reduced mass the stretch of a bond to one of its atoms is too low, by up to about half where that atom is much the lighter. Reactants and products are each at their lowest found, and apart, from runs that aren't among those timed here. Atoms count as bonded within 1.22 times the sum of their covalent radii plus 0.1 Å, and hollows of different stacking aren't told apart.", "search": "The learned potential PET-MAD began 18 scans and 40 guesses with the bonds half made, and refined the lowest, which it also tried at 24 other places. Another learned potential climbed from 32 copies of the lowest tops. DFT tried 4 of the lowest paths, and a lower one may exist. Moves between sites and conformers are taken to be faster than the step. One calculator jumped between all these structures, which is the likely cause of any warning on its trajectory's energy.", "known_errors": ["Against 15 barriers of small molecules on Ru, Rh, Ir and NiAl, derived from measurements (three are those of functionals that match molecular beams, one of them RPBE), the mean absolute error was 0.41 eV (46% of the mean size) in rev-vdW-DF2, 0.50 (55%) in r²SCAN+rVV10, 0.35 (39%) in optB88-vdW and 0.16 (18%) in RPBE. On average rev-vdW-DF2 put the 7 from the gas 0.56 eV (77%) too low, the 5 splittings on the surface 0.29 eV (31%) too low and the 3 recombinations 0.28 eV (22%) too high. In rev-vdW-DF2, 29 differences between them of over 0.2 eV (0.87 on average) were 58% off, and 86% had the right sign. So rev-vdW-DF2 missed our pass mark (0.2 eV and 25%, with differences under 50% off and 85% right in sign). RPBE met it. Trends between faces are barely tested. No measured case had a halogen, a precursor or a large ligand, or was on Mo or a silicide.", "A random 162 steps were searched again on PET-MAD alone, about three times as hard and from another seed. In rev-vdW-DF2 its top was over 0.1 eV lower (about 14% of a typical barrier) in 24, and that much higher in 11. Only 10 of the lower ones were converged saddles that lead to the products, and those were at most 0.5 eV lower.", "As a test of the program alone, VASP made r²SCAN+rVV10 single points on the same structures for 1099 steps of smaller fragments without spin. Its barriers differed from our DFT code's by a mean 0.004 eV (0.6% of their mean size), and by at most 0.03."], "outcome": "The top is a saddle that was converged on DFT's forces, with a negative curvature along its mode. DFT relaxations from its two sides gave the structures before and after it. Those could stop at 0.05 eV/Å, so either may be a shelf and no true minimum.", "top_above_the_reactants_eV": {"rev-vdW-DF2": 0.88, "r²SCAN+rVV10": 0.92, "optB88-vdW": 0.91, "RPBE": 0.95, "range": "0.07 eV, 8% of their mean size (0.04 eV without RPBE)"}, "reaction_energy_eV": {"rev-vdW-DF2": 0.34, "r²SCAN+rVV10": 0.4, "optB88-vdW": 0.36, "RPBE": 0.53, "range": "0.19 eV, 47% of their mean size (0.06 eV without RPBE)", "signs": "agree"}, "rates": {"about": "By transition-state theory, at kT/h over the highest in free energy of the top and the two sides, with no tunnelling, diffusion or count of equivalent paths. Where two fragments meet, a constant is per site, and is to be multiplied by both coverages. The adsorbate's atoms vibrate harmonically on a rigid slab, with imaginary modes and those under 50 cm⁻¹ raised to that, which understates the entropy of what is loosely bound.", "°C": [200, 300, 400], "forward": {"rev-vdW-DF2_zero_point_change_to_the_top_eV": -0.15, "rev-vdW-DF2_prefactor_over_the_top_at_300_°C_per_s": "4.4e+12", "log10_rate_constant_per_s": {"rev-vdW-DF2": [4.8, 6.2, 7.3], "r²SCAN+rVV10": [4.4, 5.9, 6.9], "optB88-vdW": [4.5, 6.0, 7.0], "RPBE": [4.0, 5.6, 6.7], "range": [0.8, 0.6, 0.6], "range_without_RPBE": [0.4, 0.3, 0.4]}}, "backward": {"rev-vdW-DF2_zero_point_change_to_the_top_eV": -0.04, "rev-vdW-DF2_prefactor_over_the_top_at_300_°C_per_s": "1.5e+13", "log10_rate_constant_per_s": {"rev-vdW-DF2": [7.8, 8.8, 9.5], "r²SCAN+rVV10": [8.0, 9.0, 9.6], "optB88-vdW": [7.6, 8.6, 9.4], "RPBE": [9.0, 9.7, 10.3], "range": [1.4, 1.1, 0.9], "range_without_RPBE": [0.4, 0.4, 0.2]}}}, "in_rev-vdW-DF2": {"apart": {"CH3CH2CH2*": "C to 1 Si", "CH3CH2CH*": "C to 2 Si and 1 Ti; H to 1 Ti", "H*": "H to 1 Si and 1 Ti"}, "along_the_path": {"before": {"eV_against_the_top_on_the_structures_mesh": -0.87, "parting_C1–H3_Å": 1.13, "bonded": "C to 1 Si"}, "top": {"eV_against_the_top_on_the_structures_mesh": 0.0, "parting_C1–H3_Å": 1.72, "bonded": "C to 1 Si and 1 Ti; H to 1 Si and 1 Ti"}, "after": {"eV_against_the_top_on_the_structures_mesh": -0.2, "parting_C1–H3_Å": 2.45, "bonded": "C to 1 Si and 1 Ti; H to 1 Si and 1 Ti"}}, "at_the_top": {"bonds_to_the_slab_Å": {"C1–Si(s)": [1.84], "C1–Ti(s)": [2.45], "H3–Si(s)": [1.81], "H3–Ti(s)": [1.83]}, "own_bonds_Å": {"C1–C4": 1.52, "C4–C7": 1.53}, "bader_charge_e": -1.16, "bader_charges_e": {"C1": -0.97, "C4": 0.07, "C7": 0.03}, "work_function_eV": {"clean": 4.68, "with_it": 4.44}, "d_band_centre_of_the_bonded_atoms_when_clean_eV": 1.13, "largest_move_of_a_slab_atom_Å": 0.29, "wavenumbers_cm-1": "831i 41 80 111 181 228 288 453 542 696 774 884 903 1005 1032 1068 1198 1250 1291 1355 1421 1440 1446 1477 2902 2930 2934 2946 3002 3005", "structure_Å": "C1 0.00 0.00 1.29; H2 0.65 -0.70 1.84; H3 1.53 0.23 0.54; C4 -0.60 1.04 2.21; H5 -1.31 1.68 1.66; H6 0.20 1.72 2.57; C7 -1.31 0.40 3.41; H8 -1.70 1.18 4.10; H9 -2.16 -0.21 3.08; H10 -0.63 -0.24 3.98; Ti(s) 0.64 0.87 -0.92; Si(s) -0.99 -1.00 0.11; Si(s) 2.58 -0.61 -0.68"}}, "run_times": ["a search for a fragment's poses with the learned potential PET-MAD (82 atoms): 561 s on 16 vCPUs (AMD EPYC).", "a search for a step's saddles with the learned potential PET-MAD (82 atoms): 574 s on 16 vCPUs (AMD EPYC).", "rev-vdW-DF2 search for a saddle and its ends in our DFT code, with the learned potential PET-MAD choosing the steps, 2 runs (82 atoms): 383 to 786 s each on 16 vCPUs (AMD EPYC).", "rev-vdW-DF2 relaxation of a slab in our DFT code (72 atoms): 25 s on 16 vCPUs (AMD EPYC).", "rev-vdW-DF2 single point on a slab in our DFT code, with a search for lower electronic states, 3 runs (72 to 82 atoms): 14 to 312 s each on 16 vCPUs (AMD EPYC).", "r²SCAN+rVV10 single point on a slab in our DFT code, with a search for lower electronic states, 2 runs (72 to 82 atoms): 85 to 140 s each on 16 vCPUs (AMD EPYC).", "optB88-vdW single point on a slab in our DFT code, with a search for lower electronic states, 2 runs (72 to 82 atoms): 27 to 57 s each on 16 vCPUs (AMD EPYC, Intel Xeon).", "RPBE single point on a slab in our DFT code, with a search for lower electronic states, 2 runs (72 to 82 atoms): 19 to 47 s each on 16 vCPUs (AMD EPYC).", "searches for saddles and their ends with a learned potential, and not DFT (82 atoms): 18 s on one shared H100.", "rev-vdW-DF2 force constants of an adsorbate by finite differences in our DFT code, 2 runs (82 atoms): 419 to 566 s each on 16 vCPUs (AMD EPYC)."]}